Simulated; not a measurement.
{"step": "AlHCl* → AlCl* + H*", "face": "Al₃Ta(110)", "about": "Part of a network of reactions for the thermal atomic layer deposition of Al3Ta on itself. The slab was cut from the crystal at rev-vdW-DF2's lattice (a = 3.846, c = 8.550 Å), and is 8.1 Å thick, with its lowest 57% of atoms held and Al outermost. In rev-vdW-DF2 it had the lowest surface energy of 23 endings of 9 low-index faces that aren't polar, each in its smallest cell, at chemical potentials midway between those of the film's equilibria with its two neighbouring solids. In rev-vdW-DF2's tests of this slab with Cl, CO and an adatom, a finer k-mesh than the energies' moved an energy of adsorption by up to 0.01 eV (0.7%), a wider cell (where the site was the same) by 0.01 eV (0.6%), and more held layers by 0.04 eV (2.3%), where the percentages are of those energies' mean size.", "method": "Plane-wave PAW DFT in our DFT code. rev-vdW-DF2 made the structures and vibrations, from starts that learned potentials proposed, and r²SCAN+rVV10, optB88-vdW and RPBE are single points on those structures. optB88-vdW is close kin to rev-vdW-DF2, so their agreement shows little, and RPBE has no dispersion, so it binds large fragments too weakly. A star marks what is adsorbed. Each fragment is alone in its cell on a clean face, where a film that grows is crowded and rough. Energies are electronic, with no zero-point energy unless they say so. The slab is Al66Ta18, with its lowest 48 atoms held, in a cell of 1.40 nm² by 25 Å, with a dipole correction. Its k-mesh is 2×2 shifted for structures and 3×3 for energies, which are extrapolated from a Gaussian smearing of 0.2 eV. Each energy had a search for lower electronic states. rev-vdW-DF2's also tested for a magnet, and the other methods have spin only where it found one. Wavenumbers are with the slab held still, so by the reduced mass the stretch of a bond to one of its atoms is too low, by up to about half where that atom is much the lighter. Reactants and products are each at their lowest found, and apart, from runs that aren't among those timed here. Atoms count as bonded within 1.22 times the sum of their covalent radii plus 0.1 Å, and hollows of different stacking aren't told apart.", "search": "The learned potential PET-MAD began 18 scans and 40 guesses with the bonds half made, and refined the lowest, which it also tried at 24 other places. Another learned potential climbed from 32 copies of the lowest tops. DFT tried 2 of the lowest paths, and a lower one may exist. Moves between sites and conformers are taken to be faster than the step. One calculator jumped between all these structures, which is the likely cause of any warning on its trajectory's energy.", "known_errors": ["Against 15 barriers of small molecules on Ru, Rh, Ir and NiAl, derived from measurements (three are those of functionals that match molecular beams, one of them RPBE), the mean absolute error was 0.41 eV (46% of the mean size) in rev-vdW-DF2, 0.50 (55%) in r²SCAN+rVV10, 0.35 (39%) in optB88-vdW and 0.16 (18%) in RPBE. On average rev-vdW-DF2 put the 7 from the gas 0.56 eV (77%) too low, the 5 splittings on the surface 0.29 eV (31%) too low and the 3 recombinations 0.28 eV (22%) too high. In rev-vdW-DF2, 29 differences between them of over 0.2 eV (0.87 on average) were 58% off, and 86% had the right sign. So rev-vdW-DF2 missed our pass mark (0.2 eV and 25%, with differences under 50% off and 85% right in sign). RPBE met it. Trends between faces are barely tested. No measured case had a halogen, a precursor or a large ligand, or was on Mo or a silicide.", "In all 26 whole reactions that were checked against tabulated enthalpies (of metal halides, carbonyls and RuO₄), all four methods put the way from the gaseous precursor to the film too far uphill, by a mean 1.6 to 1.9 eV a molecule (47% to 57% of the mean size). Their spread doesn't show this error, and how it's shared among the steps is unknown.", "A random 162 steps were searched again on PET-MAD alone, about three times as hard and from another seed. In rev-vdW-DF2 its top was over 0.1 eV lower (about 14% of a typical barrier) in 24, and that much higher in 11. Only 10 of the lower ones were converged saddles that lead to the products, and those were at most 0.5 eV lower.", "As a test of the program alone, VASP made r²SCAN+rVV10 single points on the same structures for 1099 steps of smaller fragments without spin. Its barriers differed from our DFT code's by a mean 0.004 eV (0.6% of their mean size), and by at most 0.03."], "outcome": "The top is a saddle that was converged on DFT's forces, with a negative curvature along its mode. DFT relaxations from its two sides gave the structures before and after it. Those could stop at 0.05 eV/Å, so either may be a shelf and no true minimum.", "top_above_the_reactants_eV": {"rev-vdW-DF2": 0.6, "r²SCAN+rVV10": 0.68, "optB88-vdW": 0.62, "RPBE": 0.59, "range": "0.09 eV, 14% of their mean size (0.08 eV without RPBE)"}, "reaction_energy_eV": {"rev-vdW-DF2": 0.63, "r²SCAN+rVV10": 0.73, "optB88-vdW": 0.62, "RPBE": 0.64, "range": "0.11 eV, 17% of their mean size (0.11 eV without RPBE)", "signs": "agree"}, "rates": {"about": "By transition-state theory, at kT/h over the highest in free energy of the top and the two sides, with no tunnelling, diffusion or count of equivalent paths. Where two fragments meet, a constant is per site, and is to be multiplied by both coverages. The adsorbate's atoms vibrate harmonically on a rigid slab, with imaginary modes and those under 50 cm⁻¹ raised to that, which understates the entropy of what is loosely bound.", "°C": [200, 300, 400], "forward": {"rev-vdW-DF2_zero_point_change_to_the_top_eV": -0.07, "rev-vdW-DF2_prefactor_over_the_top_at_300_°C_per_s": "1.0e+13", "log10_rate_constant_per_s": {"rev-vdW-DF2": [6.7, 7.9, 8.7], "r²SCAN+rVV10": [5.5, 6.9, 7.9], "optB88-vdW": [6.7, 7.9, 8.8], "RPBE": [6.5, 7.8, 8.6], "range": [1.2, 1.0, 0.9], "range_without_RPBE": [1.2, 1.0, 0.9]}}, "backward": "In every method its free energy only falls, so it's at the theory's ceiling of kT/h, about 1e13 per s."}, "in_rev-vdW-DF2": {"apart": {"AlHCl*": "Al to 3 Al and 1 Ta; H to 1 Al", "AlCl*": "Al to 4 Al and 1 Ta", "H*": "H to 2 Al"}, "along_the_path": {"before": {"eV_against_the_top_on_the_structures_mesh": -0.6, "parting_Al1–H3_Å": 1.76, "bonded": "Al to 3 Al and 1 Ta; H to 1 Al"}, "top": {"eV_against_the_top_on_the_structures_mesh": 0.0, "parting_Al1–H3_Å": 2.7, "bonded": "Al to 3 Al and 1 Ta; H to 1 Al"}, "after": {"eV_against_the_top_on_the_structures_mesh": -0.01, "parting_Al1–H3_Å": 2.95, "bonded": "Al to 3 Al and 1 Ta; H to 2 Al"}}, "at_the_top": {"bonds_to_the_slab_Å": {"Al1–Al(s)": [2.58, 2.84, 2.97], "Al1–Ta(s)": [2.64], "H3–Al(s)": [1.76]}, "own_bonds_Å": {"Al1–Cl2": 2.13}, "bader_charge_e": -0.8, "bader_charges_e": {"Al1": 0.83, "Cl2": -0.82, "H3": -0.81}, "work_function_eV": {"clean": 4.01, "with_it": 4.5}, "d_band_centre_of_the_bonded_atoms_when_clean_eV": 0.47, "largest_move_of_a_slab_atom_Å": 0.32, "wavenumbers_cm-1": "234i 39 51 128 174 258 506 517 1229", "structure_Å": "Al1 0.00 0.00 1.29; Cl2 -0.58 -0.47 3.28; H3 2.00 -1.82 1.28; Ta(s) -0.52 -0.26 -1.29; Al(s) 0.89 -2.40 0.05; Al(s) -1.83 1.95 0.00; Al(s) 0.95 2.14 0.21"}}, "notes": ["In r²SCAN+rVV10, RPBE the top lies below the reactants or the products, so the barrier is only the rise to the higher of those."], "run_times": ["a search for a fragment's poses with the learned potential PET-MAD (87 atoms): 188 s on 16 vCPUs (AMD EPYC).", "a search for a step's saddles with the learned potential PET-MAD (87 atoms): 471 s on 16 vCPUs (AMD EPYC).", "rev-vdW-DF2 search for a saddle and its ends in our DFT code, with the learned potential PET-MAD choosing the steps (87 atoms): 589 s on 16 vCPUs (AMD EPYC).", "rev-vdW-DF2 relaxation of a slab in our DFT code (84 atoms): 35 s on 16 vCPUs (AMD EPYC).", "rev-vdW-DF2 single point on a slab in our DFT code, with a search for lower electronic states, 3 runs (84 to 87 atoms): 18 to 240 s each on 16 vCPUs (AMD EPYC).", "r²SCAN+rVV10 single point on a slab in our DFT code, with a search for lower electronic states, 2 runs (84 to 87 atoms): 126 to 212 s each on 16 vCPUs (AMD EPYC, Intel Xeon).", "optB88-vdW single point on a slab in our DFT code, with a search for lower electronic states, 2 runs (84 to 87 atoms): 29 to 126 s each on 16 vCPUs (AMD EPYC, Intel Xeon).", "RPBE single point on a slab in our DFT code, with a search for lower electronic states, 2 runs (84 to 87 atoms): 28 to 30 s each on 16 vCPUs (AMD EPYC).", "searches for saddles and their ends with a learned potential, and not DFT (87 atoms): 7 s on one shared H100.", "rev-vdW-DF2 force constants of an adsorbate by finite differences in our DFT code (87 atoms): 255 s on 16 vCPUs (AMD EPYC)."]}